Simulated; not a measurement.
{"formula": "LaAlWO6", "space_group": "P312", "property": "large polarons", "method": {"name": "r²SCAN, by Fröhlich's model and Feynman's solution of it, from the band masses, the Born charges and the vibrations at Γ", "program": "dft", "known_error": "In our tests on six simple semiconductors and halides, the electrons' coupling lay within 20% of the value that follows from measurements in five (listed by Devreese, arXiv:cond-mat/0004497) and was half of it in CuCl (whose measured phonon we took from memory), and holes, edges of d or f bands and compounds of Pb, Bi or Po weren't tested."}, "notes": ["Spin–orbit coupling is left out. Where an edge is made of the levels of W, other than s levels, it can change that carrier's mass severalfold, and the other values change with the mass.", "Masses are in electron masses, at the polar phonons' energy from each band edge, and α is the Fröhlich coupling. The model leaves out short-range forces, which can trap a carrier whatever its α.", "The remaining notes are on the crystal's structure and ground state.", "In a wide-gap oxide of Ti, V, Nb, Ta, Mo or W, the gap in r²SCAN is typically 0 to 15% below the measured edge of absorption, by our tests."], "structure": {"cell": {"a": 5.065, "c": 5.185}, "sites": [["La", "1a", 0, 0, 0], ["Al", "1d", "1/3", "2/3", 0.5], ["W", "1f", "2/3", "1/3", 0.5], ["O", "6l", 0.002, 0.3804, 0.7057]], "relaxed_in": "r²SCAN", "starting_structure": "a calculated one from the Alexandria database"}, "values": {"electron_frohlich_coupling": 3.65, "electron_polaron_binding_meV": 245, "electron_polaron_mass_m_e": 3.3, "hole_frohlich_coupling": null, "hole_polaron_binding_meV": null, "hole_polaron_mass_m_e": null, "mean_longitudinal_polar_phonon_meV": 64}, "ground_state": {"method": "r²SCAN", "program": "dft", "energy_above_hull_meV_per_atom": 41, "magnetic_order": "none"}, "notes_on_the_results": {"notes": ["ε∞ is 4.14 and ε₀ is 26.8, and 1/ε∞ − 1/ε₀, as a mean over directions, is 0.204. The longitudinal polar modes that screen most lie between 20 and 97 meV. One mean stands for them only roughly.", "Electrons, at Γ: the conductivity mass is 1.4, and α uses ⟨√m⟩² = 1.4. Summed over the polar modes, α is 3.65, and with a mean phonon of 64 meV the length √(ħ/2mω) is 6.6 Å. The polaron is bound by 245 meV, and its mass is 3.3.", "Holes, at Γ: the conductivity mass is 3.8, and α uses ⟨√m⟩² = 3.2. Summed over the polar modes, α is 5.46, and with a mean phonon of 65 meV the length √(ħ/2mω) is 4.3 Å. The polaron is bound by 386 meV, and its mass is 33. With the band's anisotropy, the coupling adds to the polaron's mass, to first order, as α = 7.90 would in a round band. By direction and band, the masses run from about 1.2 to 12 or more, so one mass stands for them only roughly. The polaron's mass is unsure, since at so strong a coupling it rises steeply with any error in α, and the carrier may trap itself. Many carriers would lie further from the edge than the band was followed, so the conductivity mass and the polaron's mass are rough. None of these numbers for the holes counts as a value, since in r²SCAN another valley, or a flat stretch of the band, lies within 0.05 eV of their edge, and the model leaves that out.", "Each band within 0.12 eV of an edge is calculated out to 0.4 Å⁻¹ from it, and interpolated smoothly between the calculated directions. The conductivity mass is from the carriers' mean squared speed in those bands, by Boltzmann's weights. Their kT is set to two fifths of the phonons' energy, so that a parabolic band's current would be carried at that energy.", "For the coupling and the range of masses, a band is taken as a parabola in each direction, which understates α and the polaron's mass where it flattens further out. Where it doesn't reach the phonons' energy, the parabola is fitted where it comes nearest to that, and is rough. In the coupling, a split-off band counts by its Boltzmann factor at 300 K, or is left out if it's over 0.04 eV away and flat in some direction. A polaron's mass is the conductivity mass times the factor that Feynman's whole solution gives for the ellipsoid that best fits its band."]}, "run_times": {"this_property": ["r²SCAN DFPT Γ-point phonons, permittivity and Born charges with their ground state (9 atoms, 96 k-points, further k-points of its own for the field's response): 13 s on 16 vCPUs (AMD EPYC).", "r²SCAN single point with band energies, 4 runs (9 atoms, 96 k-points): from 10 s (bands at 21 k-points) to 21 s (bands at 27 k-points) on 4 vCPUs (Intel Xeon), summing to 55 s.", "Together these used 7.1 vCPU-minutes."]}}